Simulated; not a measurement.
{"material": "amorphous Sb₂₅Te₃₈Se₃₇", "nominal_atomic_percent": {"Sb": 25.0, "Se": 37.0, "Te": 38.0}, "how_its_cells_were_made": "A learned potential (a NEP) cooled 6 melts of about 100 atoms (starting temperature 1200 K) at 0.7 K/ps, under 0.3 GPa, and another, PET-MAD, annealed them. VASP, in r²SCAN+rVV10 without spin, then relaxed each glass's atoms and volume at 0 K. The melts were cooled under a load, which was chosen to bring six trial glasses near their measured densities. So fast a quench leaves more disorder than a real glass has, and the composition may really crystallise or unmix.", "cell": "Number 4 of 6. One cell's values scatter about the glass's.", "atoms_in_the_cell": {"Sb": 26, "Se": 38, "Te": 39}, "structure": {"method": "A learned potential's quench, last relaxed in r²SCAN+rVV10 by our DFT code.", "cubic_cell_side_angstrom": 15.139, "positions_angstrom": {"Sb": [[6.34, 5.5, 7.76], [13.04, 13.08, 3.65], [10.54, 2.7, 13.32], [10.7, 14.13, 6.18], [3.87, 2.07, 8.18], [5.23, 9.85, 4.6], [10.78, 14.59, 1.2], [7.82, 1.69, 7.18], [1.21, 14.5, 8.48], [10.42, 5.62, 6.74], [14.3, 2.3, 0.14], [0.42, 10.52, 4.53], [8.89, 8.71, 8.31], [4.66, 12.03, 7.47], [2.11, 6.31, 8.81], [13.36, 7.33, 13.29], [11.5, 1.49, 9.8], [11.52, 13.63, 12.37], [10.34, 6.0, 10.93], [14.45, 11.25, 11.4], [10.57, 7.35, 0.58], [13.72, 6.51, 9.76], [2.38, 0.74, 14.56], [13.32, 7.51, 3.11], [12.88, 12.41, 8.18], [15.05, 2.9, 9.16]], "Se": [[0.12, 7.81, 8.09], [0.81, 2.42, 13.31], [9.65, 14.76, 8.43], [8.14, 7.07, 6.27], [11.47, 12.17, 1.81], [8.62, 14.04, 4.62], [11.16, 8.16, 12.28], [3.05, 14.95, 6.74], [10.93, 11.54, 6.72], [3.15, 10.03, 8.52], [4.45, 4.36, 9.92], [12.67, 0.37, 2.79], [3.86, 14.61, 2.1], [4.61, 9.45, 12.09], [9.54, 1.04, 11.53], [0.49, 0.3, 1.14], [6.76, 12.23, 9.85], [13.21, 14.78, 10.72], [12.94, 4.41, 8.43], [13.15, 9.66, 4.6], [12.23, 0.12, 14.27], [10.72, 7.7, 3.15], [12.44, 10.51, 9.88], [12.4, 3.41, 11.74], [12.02, 5.12, 0.71], [0.05, 8.85, 12.12], [13.13, 11.85, 13.48], [6.65, 10.53, 6.69], [5.98, 3.48, 6.18], [3.63, 11.9, 5.06], [12.75, 8.79, 0.22], [1.72, 8.46, 3.77], [0.61, 5.23, 10.85], [2.26, 1.25, 10.15], [11.31, 7.74, 8.06], [9.11, 4.92, 12.94], [9.05, 12.92, 14.32], [8.14, 7.41, 10.44]], "Te": [[5.97, 5.87, 13.26], [11.09, 2.45, 5.59], [1.6, 4.03, 7.15], [6.46, 14.54, 5.91], [5.76, 11.86, 12.24], [9.08, 4.02, 8.8], [3.73, 13.63, 11.24], [1.83, 13.38, 13.17], [6.35, 0.93, 9.53], [1.71, 6.73, 14.91], [6.47, 3.42, 11.17], [0.39, 11.71, 7.11], [5.02, 8.78, 9.71], [7.42, 10.9, 3.12], [0.45, 12.47, 2.51], [8.89, 10.71, 12.96], [4.75, 11.6, 0.02], [9.31, 11.58, 10.4], [3.02, 9.96, 1.94], [4.13, 6.98, 6.4], [9.28, 3.92, 4.03], [13.42, 3.4, 4.35], [7.2, 14.88, 13.55], [14.32, 0.85, 7.19], [7.34, 1.68, 2.32], [10.2, 3.39, 1.44], [7.5, 5.75, 1.86], [6.78, 9.8, 0.68], [5.02, 1.82, 13.07], [13.68, 5.91, 5.46], [1.45, 9.47, 14.79], [3.72, 5.49, 4.04], [3.83, 1.63, 3.3], [3.08, 3.51, 1.36], [6.5, 14.51, 1.15], [6.37, 3.78, 0.1], [0.44, 4.14, 1.97], [5.13, 7.12, 2.27], [3.23, 5.91, 12.75]]}}, "density": {"method": "The volume that VASP's r²SCAN+rVV10 gave after the learned potential's quench.", "known_error": "It was about 4% under the measured density in 32 chalcogenide glasses and films.", "g_per_cm3": 5.33}, "thermal_conductivity": {"method": "Calculated by the harmonic theory of Allen and Feldman, in r²SCAN+rVV10 without spin, by our plane-wave PAW DFT code. That relaxed the cell's atoms again at its volume, to 0.003 eV/Å, and found its force constants by perturbation theory, at 300 eV and Γ. They were interpolated to 4×4×4 wavevectors, with the long-ranged forces of the Born charges. A mode's diffusivity sums its couplings to the others by the heat flux, and we gave that sum's delta function a Gaussian's standard deviation of 0.28 meV, which is four spacings of the lower half of the modes. The modes have Bose–Einstein statistics, and the structure is frozen at every temperature. Anharmonicity, the long free paths of sound waves, any electrons' heat and a film's interfaces are left out.", "known_error": "It usually reads low, and it failed its check on changes. For about 35 chalcogenide glasses and films at room temperature, it gave a median of about 0.75 of the measured value, and 0.6 to 1.15 for eight in ten. Most bulk selenides read about 0.7, as did Ge₂Sb₂Te₅, the best-measured film, while one laboratory's films and two Te-rich glasses mostly read high. It followed the changes among bulk Ge–Ga–Se glasses, but among like tellurides it did worse than assuming none. Other temperatures are unchecked, and many such glasses soften or crystallise below 600 K.", "at_300_k_w_per_m_k": 0.135, "along_x_y_and_z_at_300_k_w_per_m_k": [0.132, 0.137, 0.134], "by_temperature_w_per_m_k": {"100 K": 0.125, "150 K": 0.131, "200 K": 0.133, "250 K": 0.134, "300 K": 0.135, "400 K": 0.135, "500 K": 0.136, "600 K": 0.136}}, "dielectric_response": {"method": "Perturbation theory in r²SCAN+rVV10 by our DFT code, on one shifted k-point, with the ions' part from the harmonic modes at Γ. One soft mode can dominate that part in a cell.", "known_error": "These weren't checked against measurements, and defect levels in a quenched cell's gap can inflate them. In 99 chalcogenide cells the electronic constant was a median 6% above that of a method in VASP, and the static one 9%. In this cell, the program warned that the k-points may be too few for this response.", "electronic_dielectric_constant": 14.4, "static_dielectric_constant": 34.3, "mean_born_charges_e": {"Sb": 3.28, "Se": -2.04, "Te": -0.2}}, "run_times": ["r²SCAN+rVV10 relaxation, perturbation theory with a field and Allen–Feldman sums in our DFT code (103 atoms): 3,451 s on 16 vCPUs (AMD EPYC)."]}